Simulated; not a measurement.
{"formula": "Ge2SiS4", "space_group": "P2_1/c", "property": "point defect", "of": {"defect": "Pm on Ge's site", "site": ["Ge", "4e", 0.0347, 0.1679, 0.2803]}, "method": {"name": "r²SCAN+rVV10 supercell at one k-point, searched from several starting structures in PBEsol, corrected for its size, and set against HSE06's band edges, with the 4f electrons of Pm held in the core, as many as Pm³⁺ has", "program": "VASP 6.6.1, with our DFT code for the band edges and the permittivity, and pydefect 0.10.1 for the correction", "known_error": "This sort of defect wasn't checked systematically, but donors' levels deeper than 0.1 eV were 0.4 eV from measured ones on average, and anion vacancies' 0.6 eV; any level at which the 4f shell of Pm gains or loses an electron is missing, and so is any charge that needs one; formation energies were 0.5 eV off for Schottky and Frenkel pairs, nearly all in halides, and a like calculation of neutral oxygen vacancies was 0.8 eV off."}, "notes": ["Charges from +1 to −1 were calculated, in a supercell of 56 atoms whose images lie 10.9 Å apart. There, at one mean-value k-point, away from Γ, VASP relaxed twelve defect structures with PBEsol, and then, with r²SCAN+rVV10, the best at each charge that the defect held. A relaxation stops, often at its first step in the second functional, once it is predicted to gain under 4 meV more in the first or 8 meV in the second, and that gain is counted. One that runs out of steps may have up to 50 meV left. The size correction (after Kumagai and Oba) uses a static permittivity of 11.1 to 12.5 by axis. Of two sites it is on the one that is lowest at a charge of +1, by 0.01 eV in PBEsol. Its other charges were started only there, and on another site its levels may differ.", "Only the nearest neighbours are listed, so longer bonds may be left out.", "The remaining notes are on the crystal's structure and ground state.", "The gap in r²SCAN+rVV10 is typically 20 to 30% too narrow, by our tests."], "caution": "Some of these results are doubtful; see the notes after them.", "values": {"stable_charges": null, "transition_levels": null, "formation_energy_with_fermi_level_at_valence_band_top_eV": null, "formation_energy_with_fermi_level_in_mid_gap_eV": null}, "structure": {"cell": {"a": 8.015, "b": 8.38, "c": 10.923, "beta": 117.37}, "sites": [["Ge", "4e", 0.0347, 0.1679, 0.2803], ["Ge", "4e", 0.4754, 0.747, 0.9026], ["Si", "4e", 0.1997, 0.7179, 0.5298], ["S", "4e", 0.0659, 0.1902, 0.6043], ["S", "4e", 0.1939, 0.6237, 0.7101], ["S", "4e", 0.2487, 0.5411, 0.4064], ["S", "4e", 0.4319, 0.6296, 0.0857]], "relaxed_in": "r²SCAN+rVV10", "starting_structure": "a guess, made by putting other elements into another crystal's structure, and relaxing or resizing it with learned potentials"}, "ground_state": {"method": "r²SCAN+rVV10", "program": "our DFT code", "energy_above_hull_meV_per_atom": 56, "magnetic_order": "none"}, "notes_on_the_results": {"notes": ["The band edges are HSE06's, by our DFT code, 3.0 eV apart. Aligned by the mean electrostatic potential, HSE06's valence-band top lies 0.28 eV below r²SCAN+rVV10's, and its conduction-band bottom 0.27 eV above r²SCAN+rVV10's, whose gap is 2.49 eV with the supercell's settings. Unless it is said below, a deep level stays put while those edges move, so its depth changes by that edge's shift.", "The defect's levels aren't settled, since at a charge of −1 the whole cell rearranged. Started from the same rearrangement, the perfect supercell gains nothing that matters in PBEsol, so the rearrangement is the defect's own, and reaches too far for this cell.", "The study goes on without counting those runs of the defect, so none of the numbers below is settled. As the Fermi level rises through the gap, the defect's charge goes from +1 to 0, then −1. (+1/0) lies 2.24 eV above the valence-band top and 0.81 eV below the conduction-band bottom. (0/−1) lies 2.45 eV above the valence-band top and 0.60 eV below the conduction-band bottom. A missing state could only deepen the donor level.", "At a charge of +1, it has 8 S at 2.81 to 3.39 Å, where Ge had 4 S at 2.37 to 3.01 Å, and lies 0.7 Å off the site. At a charge of 0, with one unpaired electron and 69% of the atoms' spin on two Ge, it has 8 S at 2.78 to 3.39 Å, where Ge had 4 S at 2.37 to 3.01 Å, and lies 0.7 Å off the site, and one Ge atom has moved 1.0 Å off its site. At a charge of −1, it has 8 S at 2.82 to 3.27 Å, where Ge had 4 S at 2.37 to 3.01 Å, and lies 0.7 Å off the site, and one Ge atom has moved 0.9 Å away from the defect's site.", "Formation energy, not settled: 0.67 eV with the Fermi level in mid-gap (−0.85 eV at the valence-band top and 0.79 eV at the conduction-band bottom), under the conditions of growth that favour the defect most, with chemical potentials, counted from the elements at 0 K, of −5.35 eV for Pm and 0.00 eV for Ge, in equilibrium with elemental Ge, solid GeSiS₄ from Alexandria and solid Pm₄Si₃S₁₂ (structure by analogy). Where the energy is below zero, the defect would form until it had moved the Fermi level. These energies put the crystal 56 meV per atom above its competing phases of other formulas, so it is taken as level with them, which narrows the chemical potentials' range or fixes them.", "At a charge of 0 the defect can capture a hole from the valence-band top, which frees 2.24 eV. Its luminescence isn't settled, since its levels aren't, so these numbers are only for information. The atoms then move, by 10.9 amu^½ Å in mass-weighted distance, and give 1.12 eV to phonons, so the emission peaks at 1.11 eV. Of that relaxation, 0.09 eV is the correction for the cell's size, mostly for the ions' polarisation beyond it. The motion and its forces are only those within the cell. By the forces that set off that motion, the phonons' mean energy is 15 meV, and so the Huang–Rhys factor is 73. That makes the band 0.31 eV wide at half its height in the cold, and 0.58 eV at 300 K. The two states' parabolas cross 0.28 eV up, which is the classical barrier to capture without light. Any error in HSE06's gap passes into these energies.", "At a charge of −1 at least one starting structure didn't settle, or rearranged the whole cell, and is left out. The 4f electrons of Pm are held in the core, so any band edge, level or trapping that they would bring is left out.", "These further numbers aren't settled. Another state at a charge of −1 isn't counted, since the whole cell rearranged. If it is counted, then by r²SCAN+rVV10's own states, at +1, 0 and −1, (+1/−1) lies 0.91 eV below the conduction-band bottom."]}, "run_times": {"this_property": ["Our DFT code, r²SCAN single point (28 atoms, 16 k-points): 12 s on 4 vCPUs (AMD EPYC).", "Our DFT code, r²SCAN single point (28 atoms, 60 k-points): 12 s on 16 vCPUs (AMD EPYC).", "Our DFT code, r²SCAN single point with band energies, 3 runs (28 atoms, 16 k-points): from 14 s (bands at 34 k-points) to 20 s (bands at 50 k-points) on 16 vCPUs (AMD EPYC), summing to 51 s.", "Our DFT code, HSE06 single point with band energies (28 atoms, 20 k-points, bands at 3 k-points): 3.9 min on 32 vCPUs (AMD EPYC).", "Our DFT code, r²SCAN single point with band energies (28 atoms, 30 k-points, bands at 4 k-points): 8 s on 16 vCPUs (AMD EPYC).", "Our DFT code, r²SCAN DFPT Γ-point phonons, permittivity and Born charges with their ground state (28 atoms, 24 k-points, further k-points of its own for the field's response): 1.9 min on 16 vCPUs (AMD EPYC).", "pydefect, finite-size charge corrections, 14 runs: 2 s each on 4 vCPUs (AMD EPYC), summing to 28 s.", "Its runs, timed or not, include those on the perfect crystal, and any on an element, but not those behind its hull of competing phases."]}}